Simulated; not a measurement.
{"formula": "La6TaO12", "space_group": "R-3", "property": "shifts of the vibrations at Γ with pressure", "method": {"name": "harmonic modes at Γ, from force constants by displacements in r²SCAN, in cells with 2% less and more volume, with the shape and atoms relaxed, in the same magnetic order", "program": "The DFT code, with our own scripts for the modes and their slopes", "known_error": "In our only test on a metal, Sb, the slope was nearly twice the measured one, while in 14 insulators without moments, half of 62 measured slopes, all under 10 cm⁻¹ per GPa, were met within 0.4."}, "notes": ["A Grüneisen parameter is −d ln ν/d ln V, and a slope is that times the frequency over the bulk modulus, both at zero pressure and 0 K.", "In our tests, two codes' Grüneisen parameters differed by up to 0.15 for lines above 170 cm⁻¹, and mostly by up to 0.4 for those from 90 to 150, and none under 90 was compared. For a line near 90 cm⁻¹ that pressure softens fast, they were −5.9 and −4.4.", "In our tests on 20 non-magnetic metals in r²SCAN, 1.5 times the k-points along each axis changed the highest line's Grüneisen parameter by 3% or less in 18, and by 10 and 14% in the other two.", "The k-points can move a metal's low modes far: in our tests a denser mesh raised one by half in one metal, and made a large imaginary one real in another.", "The values leave out spin–orbit coupling.", "The remaining notes are on the crystal's structure and ground state.", "r²SCAN can give a metal moments that are too large, or that the real one lacks, and can choose the wrong order."], "caution": "Some of these results are doubtful; see the notes after them.", "values": {"highest_mode_slope_cm-1_per_GPa": 6.9, "highest_mode_gruneisen_parameter": 1.34, "least_gruneisen_parameter_of_modes_from_50_cm-1": null, "modes": [{"frequency_cm-1": 70, "symmetry": "Eg", "allowed_in": "Raman", "gruneisen_parameter": null, "slope_cm-1_per_GPa": null, "kinetic_energy_and_motion": "La 88%"}, {"frequency_cm-1": 95, "symmetry": "Au", "allowed_in": "infrared", "gruneisen_parameter": 2.0, "slope_cm-1_per_GPa": 1.4, "kinetic_energy_and_motion": "La 91%"}, {"frequency_cm-1": 96, "symmetry": "Eg", "allowed_in": "Raman", "gruneisen_parameter": 0.2, "slope_cm-1_per_GPa": 0.1, "kinetic_energy_and_motion": "La 90%"}, {"frequency_cm-1": 107, "symmetry": "Eu", "allowed_in": "infrared", "gruneisen_parameter": 1.8, "slope_cm-1_per_GPa": 1.4, "kinetic_energy_and_motion": "La 79%, Ta 18%"}, {"frequency_cm-1": 110, "symmetry": "Ag", "allowed_in": "Raman", "gruneisen_parameter": 2.3, "slope_cm-1_per_GPa": 1.9, "kinetic_energy_and_motion": "La 99%"}, {"frequency_cm-1": 116, "symmetry": "Eu", "allowed_in": "infrared", "gruneisen_parameter": 1.9, "slope_cm-1_per_GPa": 1.6, "kinetic_energy_and_motion": "La 82%"}, {"frequency_cm-1": 116, "symmetry": "Ag", "allowed_in": "Raman", "gruneisen_parameter": 1.7, "slope_cm-1_per_GPa": 1.4, "kinetic_energy_and_motion": "La 97%"}, {"frequency_cm-1": 133, "symmetry": "Au", "allowed_in": "infrared", "gruneisen_parameter": 2.3, "slope_cm-1_per_GPa": 2.3, "kinetic_energy_and_motion": "Ta 66%, La 27%; shifts TaO₆ groups"}, {"frequency_cm-1": 148, "symmetry": "Ag", "allowed_in": "Raman", "gruneisen_parameter": 4.2, "slope_cm-1_per_GPa": 4.6, "kinetic_energy_and_motion": "La 94%"}, {"frequency_cm-1": 149, "symmetry": "Eu", "allowed_in": "infrared", "gruneisen_parameter": 3.2, "slope_cm-1_per_GPa": 3.5, "kinetic_energy_and_motion": "La 44%, O 33%, Ta 23%"}, {"frequency_cm-1": 150, "symmetry": "Eg", "allowed_in": "Raman", "gruneisen_parameter": 1.8, "slope_cm-1_per_GPa": 2.0, "kinetic_energy_and_motion": "La 94%"}, {"frequency_cm-1": 172, "symmetry": "Au", "allowed_in": "infrared", "gruneisen_parameter": 0.96, "slope_cm-1_per_GPa": 1.2, "kinetic_energy_and_motion": "La 90%"}, {"frequency_cm-1": 199, "symmetry": "Eg", "allowed_in": "Raman", "gruneisen_parameter": 2.34, "slope_cm-1_per_GPa": 3.4, "kinetic_energy_and_motion": "O 91%; turns TaO₆ groups"}, {"frequency_cm-1": 216, "symmetry": "Eu", "allowed_in": "infrared", "gruneisen_parameter": 2.36, "slope_cm-1_per_GPa": 3.8, "kinetic_energy_and_motion": "O 90%; bends TaO₆ groups"}, {"frequency_cm-1": 218, "symmetry": "Ag", "allowed_in": "Raman", "gruneisen_parameter": 1.63, "slope_cm-1_per_GPa": 2.6, "kinetic_energy_and_motion": "O 94%; turns TaO₆ groups"}, {"frequency_cm-1": 244, "symmetry": "Au", "allowed_in": "infrared", "gruneisen_parameter": 2.19, "slope_cm-1_per_GPa": 4.0, "kinetic_energy_and_motion": "O 86%; stretches La–O"}, {"frequency_cm-1": 256, "symmetry": "Eu", "allowed_in": "infrared", "gruneisen_parameter": 2.28, "slope_cm-1_per_GPa": 4.3, "kinetic_energy_and_motion": "O 70%, Ta 20%"}, {"frequency_cm-1": 257, "symmetry": "Eg", "allowed_in": "Raman", "gruneisen_parameter": 1.61, "slope_cm-1_per_GPa": 3.1, "kinetic_energy_and_motion": "O 94%; stretches La–O"}, {"frequency_cm-1": 269, "symmetry": "Au", "allowed_in": "infrared", "gruneisen_parameter": 1.16, "slope_cm-1_per_GPa": 2.3, "kinetic_energy_and_motion": "O 94%; stretches La–O"}, {"frequency_cm-1": 275, "symmetry": "Ag", "allowed_in": "Raman", "gruneisen_parameter": 1.52, "slope_cm-1_per_GPa": 3.1, "kinetic_energy_and_motion": "O 100%; stretches La–O"}, {"frequency_cm-1": 276, "symmetry": "Eg", "allowed_in": "Raman", "gruneisen_parameter": 1.8, "slope_cm-1_per_GPa": 3.7, "kinetic_energy_and_motion": "O 89%; stretches La–O"}, {"frequency_cm-1": 282, "symmetry": "Eu", "allowed_in": "infrared", "gruneisen_parameter": 1.8, "slope_cm-1_per_GPa": 3.8, "kinetic_energy_and_motion": "O 95%; stretches La–O"}, {"frequency_cm-1": 303, "symmetry": "Au", "allowed_in": "infrared", "gruneisen_parameter": 1.81, "slope_cm-1_per_GPa": 4.0, "kinetic_energy_and_motion": "O 93%; bends TaO₆ groups"}, {"frequency_cm-1": 318, "symmetry": "Eu", "allowed_in": "infrared", "gruneisen_parameter": 1.49, "slope_cm-1_per_GPa": 3.5, "kinetic_energy_and_motion": "O 91%; stretches La–O"}, {"frequency_cm-1": 334, "symmetry": "Ag", "allowed_in": "Raman", "gruneisen_parameter": 1.85, "slope_cm-1_per_GPa": 4.6, "kinetic_energy_and_motion": "O 98%; stretches La–O"}, {"frequency_cm-1": 344, "symmetry": "Au", "allowed_in": "infrared", "gruneisen_parameter": 1.89, "slope_cm-1_per_GPa": 4.8, "kinetic_energy_and_motion": "O 95%; stretches La–O"}, {"frequency_cm-1": 357, "symmetry": "Au", "allowed_in": "infrared", "gruneisen_parameter": 1.27, "slope_cm-1_per_GPa": 3.4, "kinetic_energy_and_motion": "O 100%; stretches La–O"}, {"frequency_cm-1": 367, "symmetry": "Ag", "allowed_in": "Raman", "gruneisen_parameter": 0.99, "slope_cm-1_per_GPa": 2.7, "kinetic_energy_and_motion": "O 100%; bends TaO₆ groups"}, {"frequency_cm-1": 381, "symmetry": "Eg", "allowed_in": "Raman", "gruneisen_parameter": 0.94, "slope_cm-1_per_GPa": 2.6, "kinetic_energy_and_motion": "O 100%; bends TaO₆ groups"}, {"frequency_cm-1": 399, "symmetry": "Ag", "allowed_in": "Raman", "gruneisen_parameter": 1.24, "slope_cm-1_per_GPa": 3.7, "kinetic_energy_and_motion": "O 98%; stretches La–O"}, {"frequency_cm-1": 424, "symmetry": "Eu", "allowed_in": "infrared", "gruneisen_parameter": 1.28, "slope_cm-1_per_GPa": 4.0, "kinetic_energy_and_motion": "O 99%; stretches La–O"}, {"frequency_cm-1": 450, "symmetry": "Eg", "allowed_in": "Raman", "gruneisen_parameter": 1.18, "slope_cm-1_per_GPa": 3.9, "kinetic_energy_and_motion": "O 100%; stretches La–O"}, {"frequency_cm-1": 465, "symmetry": "Au", "allowed_in": "infrared", "gruneisen_parameter": 1.16, "slope_cm-1_per_GPa": 4.0, "kinetic_energy_and_motion": "O 98%; stretches La–O"}, {"frequency_cm-1": 494, "symmetry": "Eu", "allowed_in": "infrared", "gruneisen_parameter": 1.38, "slope_cm-1_per_GPa": 5.0, "kinetic_energy_and_motion": "O 100%; stretches La–O"}, {"frequency_cm-1": 535, "symmetry": "Eg", "allowed_in": "Raman", "gruneisen_parameter": 1.44, "slope_cm-1_per_GPa": 5.7, "kinetic_energy_and_motion": "O 100%; stretches Ta–O antisymmetrically"}, {"frequency_cm-1": 699, "symmetry": "Ag", "allowed_in": "Raman", "gruneisen_parameter": 1.34, "slope_cm-1_per_GPa": 6.9, "kinetic_energy_and_motion": "O 100%; stretches Ta–O symmetrically"}], "bulk_modulus_GPa": 135, "percent_change_of_axes_for_1_percent_of_volume": {"a": 0.33, "c": 0.33}}, "structure": {"cell": {"a": 10.33, "c": 9.916}, "sites": [["La", "18f", 0.0526, 0.2602, 0.6536], ["Ta", "3a", 0, 0, 0], ["O", "18f", 0.0391, 0.2275, 0.404], ["O", "18f", 0.0407, 0.1833, 0.8934]], "relaxed_in": "r²SCAN", "starting_structure": "a calculated one from the Alexandria database"}, "ground_state": {"method": "r²SCAN", "program": "dft", "energy_above_hull_meV_per_atom": 50, "magnetic_order": "ferromagnetic"}, "notes_on_the_results": {"notes": ["In frozen waves, with the same functional and other k-points, the mode nearest to the one at 70 cm⁻¹ lies at 86, so that frequency is doubtful.", "The line at 70 cm⁻¹ moves too unevenly on the two sides to have a single slope. Squeezing and stretching give Grüneisen parameters of 1.97 and −0.40. Any other figure for such a line is the mean of the two sides', and counts as no value.", "If it's really a metal, free electrons largely hide the infrared lines.", "A separate calculation of its harmonic spectrum, by frozen waves, found no imaginary mode at its own wavevectors.", "The remaining notes are on the crystal's structure and ground state.", "The ground state's Fermi level lies less than 0.1 eV below a gap of about 4.3 eV, with 1 hole between them for every 19 atoms. The crystal's carriers and moments are those of holes in its anions' p bands. A functional without exact exchange spreads such holes too far, and so can a hybrid on the same symmetric structure. A real crystal would probably trap them, on single anions or in bonds between two, and not be a magnetic metal."]}, "run_times": {"this_property": ["r²SCAN relaxation in a fixed cell, 5 runs (19 atoms, 320 k-points, spin-polarised): from 16 s (1 step) to 78 s (4 steps) on 16 vCPUs, summing to 3.2 min.", "r²SCAN finite-difference Γ-point phonons with their ground state, 3 runs (19 atoms, 320 k-points, spin-polarised): 35 to 39 min each on 16 vCPUs (AMD EPYC), summing to 1.8 h.", "Together these used 30 vCPU-hours."]}}